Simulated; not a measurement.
{"formula": "V2CrIrN", "space_group": "P4/mmm", "property": "magnetocrystalline anisotropy and orbital moments", "method": {"name": "r²SCAN with spin–orbit coupling, in the projected form, by second variation, summed by tetrahedra, without the spins' canting", "program": "dft", "known_error": "On 20 ferromagnetic metals in our tests, given their measured structures and orders, it had the measured easy direction for 16 and the anisotropy constant within a factor of two for 10, but another order can reverse its sign. r²SCAN has no unique form for spins that can tilt. On 60 random magnets with small cells, in the DFT code but with smearing, older PAW data and coarser k-meshes, the spin–orbit part in its multicollinear form, which we trust less, differed from the projected form's by a median of 21%, and had the other sign for 6."}, "notes": ["With so heavy an element, second variation can be a third off a self-consistent result.", "The anisotropy is for 0 K, and includes the dipolar energy. We haven't tested the orbital moments against measurements.", "The remaining notes are on the crystal's structure and ground state.", "r²SCAN can give a metal moments that are too large, or that the real one lacks, and can choose the wrong order.", "r²SCAN puts the magnetic metals Cr, Fe and Co too low in energy beside many of their compounds, so this crystal's energy above the hull may be too high."], "caution": "The crystal's structure or ground state is in some doubt; see the notes after the results.", "structure": {"cell": {"a": 3.903, "c": 3.861}, "sites": [["V", "2e", 0, 0.5, 0.5], ["Cr", "1a", 0, 0, 0], ["Ir", "1c", 0.5, 0.5, 0], ["N", "1b", 0, 0, 0.5]], "relaxed_in": "r²SCAN", "starting_structure": "a calculated one from the Alexandria database"}, "values": {"anisotropy_constant_MJ_per_m3": -2.8, "anisotropy_energy_meV_per_magnetic_atom": -0.51, "easy_plane_at_right_angles_to": "c", "direction_is_clear_of_the_k_point_error": true, "orbital_moments_μB": {"spins along c": {"V": -0.001, "Cr": 0.054, "Ir": 0.013}, "spins along a": {"V": -0.006, "Cr": -0.002, "Ir": 0.016}}}, "ground_state": {"method": "r²SCAN", "program": "dft", "energy_above_hull_meV_per_atom": 102, "magnetic_order": "ferrimagnetic", "kind_of_order_is_decided_in_this_method": false}, "notes_on_the_results": {"notes": ["In the calculated order, spins are opposed in half of the Cr–V pairs at 2.75 Å and in all of the Cr–Cr pairs at 3.86 Å. The real crystal's pattern can be another.", "Spin–orbit coupling is added to the collinear state by second variation. In r²SCAN the spin moments within atomic spheres are V 0.65, 0.09 and −0.57; Cr 1.84 and −1.75 μB. The magnetic atoms are taken to be those of V and Cr.", "The spins lie in the plane at right angles to c. Along c they cost 0.51 meV per magnetic atom more, so K = −2.80 MJ/m³, to within about 0.13 from the k-points and how they are summed. Within the plane, a is easier than b by 0.09 meV per magnetic atom. The order has less symmetry than the crystal, and these directions are for one of its domains.", "In meV per magnetic atom, the energy along a less that along c is made of −0.49 from spin–orbit coupling in second variation with smearing, −0.03 from removing the smearing and +0.00 from the dipolar fields between the atoms (without a sample's shape). Half the change in each element's spin–orbit energy is V −0.04, Cr −0.01, Ir −0.44, N +0.00. That splits what two elements cause together equally between them, and would add up to the first part if second order were exact.", "Orbital moments are means over a site's atoms, projected on orthogonalised (Löwdin) atomic orbitals, in second variation, and positive where parallel to the atom's spin.", "The dipolar part is summed over the spin density of the run without spin–orbit coupling. It leaves out each atom's field on itself, taking an atom to be all the points that lie nearest to it.", "In its projected form, r²SCAN sees the spin density only along the direction that is being tested, so a tilt of the spins away from that direction has no exchange field. Symmetry lets the spins cant when they lie along some of these directions. The projected form leaves out the energy of that canting, which can exceed the whole anisotropy, and reverse its sign.", "The finest k-mesh has 1,440 points. The directions' energies are summed on it by tetrahedra, which have no smearing but converge more slowly with the k-mesh. The density, the spin and orbital moments and the elements' shares have a Gaussian smearing of 0.1 eV. The PAW data and the cutoff, of 627 eV, are the defaults of the DFT code.", "The remaining notes are on the crystal's structure and ground state.", "The magnetic order is undecided, since the lowest states are too close to rank with confidence.", "In its magnetic order, a distortion shifts atoms by up to 0.09 Å, which is averaged out in the structure that is given."]}, "run_times": {"this_property": ["r²SCAN single point (20 atoms, 180 k-points, spin-polarised): 92 s on 8 vCPUs (Intel Xeon).", "NumPy and SciPy, dipolar sum over the spin density: 16 s on 8 vCPUs (Intel Xeon).", "r²SCAN single point with force-theorem magnetic anisotropy, continued from the converged state (20 atoms, 180 k-points, 1,440-point k-mesh for the non-self-consistent bands, spin-polarised): 11 min on 8 vCPUs (Intel Xeon).", "Together these used 1.8 vCPU-hours."]}}